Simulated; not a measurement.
{"formula": "TiAl3", "space_group": "I4/mmm", "property": "surface energy and work function", "of": {"face": "(1 0 1)", "terminations": ["Al, with Al at 0.24 Å, Al at 0.47 Å, Ti at 0.71 Å, Al at 0.96 Å, Al at 1.20 Å, Al at 1.44 Å and Ti at 1.69 Å beneath it as cut", "Al, with Al at 0.23 Å, Ti at 0.47 Å, Al at 0.72 Å, Al at 0.96 Å, Al at 1.20 Å and Ti at 1.45 Å beneath it as cut"]}, "method": {"name": "r²SCAN on a slab", "program": "dft", "known_error": "In our r²SCAN tests, work functions were 0.2 eV too low on average and up to 0.7 (37 faces of 16 crystals), and five elements' mean surface energies within 21% of measurement; compounds' are untested."}, "notes": ["The surface stress is rough: in our test on one face of a metal, it went from 0.8 to 1.9 N/m with the mesh and the thickness.", "The cut breaks 27.6 Al–Al (2.72 to 2.88 Å) and 24.6 Ti–Al (2.72 to 2.92 Å) bonds per nm², for the two new faces together.", "The slab's two sides differ, so its energy and stress are their means, and any pair of numbers is in the order of the terminations.", "The slab is bare and stoichiometric. A learned potential (PET-OMat) chose its cut and starting positions, from which r²SCAN relaxed it, with its middle held. A reconstruction may have been missed, and no other thickness was tried."], "structure": {"cell": {"a": 3.853, "c": 33.607}, "sites": [["Ti", "4e", 0, 0, 0.0583], ["Ti", "4e", 0, 0, 0.3136], ["Al", "4c", 0, 0.5, 0], ["Al", "4d", 0, 0.5, 0.25], ["Al", "4e", 0, 0, 0.1873], ["Al", "4e", 0, 0, 0.4377], ["Al", "8g", 0, 0.5, 0.1236]], "relaxed_in": "r²SCAN", "starting_structure": "a calculated one from the Materials Cloud three-dimensional crystals database, as copied in the data set Massive Atomic Diversity", "slab": {"atoms": 48, "thickness_A": 11.5, "surface_cell": {"a": 3.85, "b": 17.02, "gamma": 96.5}}}, "values": {"mean_surface_energy_J_per_m2": 1.98, "work_function_eV": [4.54, 4.3], "mean_tensile_surface_stress_averaged_over_directions_N_per_m": 2.1, "outer_atoms_move_out_from_slab_middle_A": [{"Al": 0.11}, {"Al": -0.08}]}, "ground_state": {"method": "r²SCAN", "program": "dft", "energy_above_hull_meV_per_atom": 0, "magnetic_order": "none"}, "notes_on_the_results": {"notes": ["Another cut of this face gives 1.93 J/m², as the mean of its two sides.", "Another cut of this face gives 1.94 J/m², as the mean of its two sides.", "Another cut of this face gives 1.97 J/m²."]}, "run_times": {"this_property": ["The learned potential PET-OMat, first guess at the structure, which DFT may not use (16 atoms): 10 s on 4 vCPUs (AMD EPYC).", "The learned potential PET-OMat, screening and relaxations of candidate slabs, 4 runs: from 31 s (at most 112 atoms, 1 face) to 1.9 min (at most 112 atoms, 12 faces) on 16 vCPUs, summing to 4.7 min.", "r²SCAN relaxation in a fixed cell, 6 runs (cell with vacuum): from 21 s (16 atoms, 100 k-points, 4 steps) to 24 min (96 atoms, 15 k-points, 5 steps) on 16 vCPUs, summing to 80 min.", "r²SCAN single point, 10 runs: from 13 s (16 atoms, 900 k-points) to 13 min (96 atoms, 32 k-points, cell with vacuum) on 16 vCPUs (AMD EPYC), summing to 40 min.", "r²SCAN single point (16 atoms, 225 k-points, cell with vacuum): 34 s on 4 vCPUs (AMD EPYC).", "Together these used 33 vCPU-hours.", "These runs were for 6 cuts of its faces together."]}}